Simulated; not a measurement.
{"formula": "CuGe", "space_group": "P6_3/mmc", "property": "electron–phonon coupling and superconductivity", "method": {"name": "Harmonic phonons and their coupling to the electrons by linear response in r²SCAN, without spin–orbit coupling, and then the isotropic Eliashberg equations, with an assumed μ* of 0.13, the conventional value (arXiv:cond-mat/9604124), which we take at the phonons' root mean square energy", "program": "dft", "known_error": "In our tests on 39 superconductors it gave 0.3 to 5.5 times the measured transition temperature, and typically 1.3 times, on 20 its λ was typically 1.5 times the value inferred from experiment, and a few metals that hardly superconduct, or don't, got transitions of up to 12 K."}, "notes": ["The mesh of phonons stands for a supercell 11 Å wide. The electrons' smearing of 0.4 eV, with which the phonons were calculated, can hide a weak charge-density wave. For the sums over the Fermi surface, the phonons and their coupling were interpolated onto a much denser mesh.", "Our own script gets the gap at 0 K, which is Δ and not 2Δ, from the isotropic transition by Mitrović's fit, the coherence length from that gap, and the penetration depth from λ and the plasma energy, as means over directions for a crystal without defects."], "values": {"electron_phonon_coupling_lambda": 0.61, "lambda_by_the_element_that_moves": {"Cu": 0.25, "Ge": 0.36}, "three_lowest_branches_share_of_lambda_percent": 62, "most_strongly_coupled_share_of_the_zone_that_gives_half_of_lambda_percent": 43, "superconducting_temperature_K": 1.8, "superconducting_temperature_at_other_mu_star_K": {"0.10": 2.6, "0.16": 1.1}, "superconducting_temperature_anisotropic_K": 2.2, "superconducting_temperature_by_mcmillans_formula_K": 2.0, "superconducting_temperature_by_allen_and_dynes_formula_K": 2.1, "superconducting_gap_meV": 0.28, "gap_spread_percent": 81, "london_penetration_depth_nm": 29, "coherence_length_nm": 550, "sommerfeld_coefficient_with_phonon_enhancement_mJ_per_K2_per_mol_of_formula_units": 2.4, "states_of_both_spins_at_fermi_level_per_eV_per_atom": 0.32, "plasma_energy_eV": 8.7, "root_mean_square_fermi_speed_1e6_m_per_s": 1.17, "coupling_weighted_logarithmic_mean_phonon_energy_meV": 10, "coupling_weighted_root_mean_square_phonon_energy_meV": 13, "lambda_times_mean_square_phonon_energy_meV2": 110, "phonon_energy_below_which_half_of_lambda_lies_meV": 9.4, "highest_phonon_energy_meV": 35}, "structure": {"cell": {"a": 3.797, "c": 4.887}, "sites": [["Cu", "2a", 0, 0, 0], ["Ge", "2c", "1/3", "2/3", 0.25]], "relaxed_in": "r²SCAN", "starting_structure": "a calculated one from the Alexandria database"}, "ground_state": {"method": "r²SCAN", "program": "dft", "energy_above_hull_meV_per_atom": 119, "magnetic_order": "none"}, "notes_on_the_results": {"notes": ["The anisotropic transition temperature is from equations that let the gap vary over the Fermi surface, and follow the density of states away from the Fermi level. At a quarter of that temperature, the middle 90% of the states at the Fermi level have gaps of 0.17 to 0.42 meV, a spread of 81% of their mean.", "With an eighth of the points on the mesh for the Fermi surface, λ comes out within 1%, and the transition within 0.1 K. The full mesh's density of states is within 3% of the converged one. The phonons' own mesh wasn't refined. The phonons were calculated directly at none of the wavevectors that would double the primitive cell, so an instability there could be missed."]}, "run_times": {"this_property": ["r²SCAN single point (4 atoms, 180 k-points): 5 s on 4 vCPUs (Intel Xeon).", "r²SCAN relaxation (4 atoms, 800 k-points, 4 steps): 18 s on 4 vCPUs (Intel Xeon).", "r²SCAN relaxation (4 atoms, 4,200 k-points, 4 steps): 11 s on 16 vCPUs (Intel Xeon).", "r²SCAN DFPT electron–phonon coupling with its ground state, Boltzmann resistivity and Eliashberg equations (4 atoms, 9×9×9 k-mesh, 3×3×3 q-mesh, 22×22×22 fine k- and q-mesh): 8.3 min on 16 vCPUs (Intel Xeon).", "Together these used 2.3 vCPU-hours."]}}